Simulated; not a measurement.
{"formula": "CaTi2O5", "space_group": "Pmmn", "property": "dielectric response", "method": {"name": "r²SCAN perturbation theory, at 0 K", "program": "dft", "known_error": "In our tests against measurements, in r²SCAN, electronic permittivities under 5, in transition metals' compounds, were typically 10% off (4 crystals), and static ones under 20 were 4% off (85, mostly measured at room temperature)."}, "notes": ["The indices and the reflectance, at normal incidence, hold well below the gap and above the vibrations, and the polarisability is by Clausius and Mossotti's relation. A single permittivity is a mean over directions, and the single index and the reflectance follow from the mean electronic permittivity. The principal indices are listed lowest first, and the birefringence is their spread.", "Tensors have x along a and y in the plane of a and b, and a Born tensor is that of the atom at its site's listed position, with a row for each direction of the field. An element's sites are numbered in the structure's order.", "The listed frequencies are harmonic, at Γ and transverse, with each degenerate set given once. Stability away from Γ wasn't calculated.", "The remaining notes are on the crystal's structure and ground state.", "In a wide-gap oxide of Ti, V, Nb, Ta, Mo or W, the gap in r²SCAN is typically 0 to 15% below the measured edge of absorption, by our tests."], "values": {"static_permittivity": 11.8, "electronic_permittivity": 3.98, "ionic_permittivity": 7.86, "refractive_index": 2.0, "principal_refractive_indices": [1.938, 2.014, 2.033], "birefringence": 0.095, "reflectance_below_the_gap": 0.11, "electronic_polarisability_Å3_per_formula_unit": 12.2, "static_permittivity_tensor": [[11.8, 0, 0], [0, 15.2, 0], [0, 0, 8.55]], "electronic_permittivity_tensor": [[4.05, 0, 0], [0, 4.13, 0], [0, 0, 3.76]], "born_charges_e": [{"site": "Ca", "mean": 2.56, "tensor": [[2.58, 0, 0], [0, 2.26, 0], [0, 0, 2.83]]}, {"site": "Ti", "mean": 4.24, "tensor": [[4.47, 0, 0], [0, 4.79, -0.07], [0, 0.03, 3.46]]}, {"site": "O1", "mean": -2.54, "tensor": [[-1.63, 0, 0], [0, -4.24, 0], [0, 0, -1.74]]}, {"site": "O2", "mean": -2.49, "tensor": [[-3.75, 0, 0], [0, -2.57, -0.35], [0, -0.14, -1.14]]}, {"site": "O3", "mean": -1.76, "tensor": [[-1.19, 0, 0], [0, -1.23, 0.51], [0, 0.39, -2.86]]}], "infrared_active_frequencies_cm-1": [126, 183, 200, 216, 233, 238, 253, 309, 342, 370, 386, 447, 518, 555, 640, 703, 829, 863], "permittivity_that_each_adds": [0.02, 0.72, 0.28, 0.71, 0.01, 0.31, 0.35, 0.03, 1.14, 0.01, 1.97, 0.48, 0.24, 1.14, 0.0, 0.11, 0.05, 0.29], "other_optical_frequencies_cm-1": [82, 116, 135, 140, 174, 183, 213, 227, 240, 251, 282, 289, 297, 324, 336, 346, 386, 435, 471, 516, 532, 547, 657, 661, 760, 882, 883], "highest_polar_longitudinal_frequency_cm-1": 969}, "structure": {"origin_choice": 2, "cell": {"a": 3.607, "b": 11.599, "c": 4.902}, "sites": [["Ca", "2a", 0.25, 0.25, 0.1376], ["Ti", "4e", 0.25, 0.5982, 0.394], ["O", "2b", 0.25, 0.75, 0.54], ["O", "4e", 0.25, 0.0757, 0.4676], ["O", "4e", 0.25, 0.6271, 0.0525]], "relaxed_in": "r²SCAN", "starting_structure": "a calculated one from the Materials Project"}, "ground_state": {"method": "r²SCAN", "program": "dft", "energy_above_hull_meV_per_atom": 24, "magnetic_order": "none"}, "notes_on_the_results": {"notes": ["Of the 7.86 that the ions add to the mean permittivity, 1.97 comes from the vibration at 386 cm⁻¹ (kinetic energy 60% O and 39% Ti), 1.14 from that at 342 cm⁻¹ (80% O and 17% Ti) and 1.14 from that at 555 cm⁻¹ (81% O and 19% Ti). The lowest vibration that adds 0.1 or more is at 183 cm⁻¹ (68% Ca, 19% O and 14% Ti), and adds 0.72. The polar vibrations' mean frequency, weighted by what each adds and taken over inverse squares, is 303 cm⁻¹.", "The lowest optical vibration's kinetic energy is 38% Ti, 34% O and 28% Ca, and the highest one's 77% O and 23% Ti.", "The structure's symmetry forbids piezoelectricity.", "The remaining notes are on the crystal's structure and ground state.", "The crystal lies 24 meV per atom above another structure of this formula, one built by analogy with a form of CaGe₂O₅, in space group Pbam."]}, "run_times": {"this_property": ["r²SCAN DFPT Γ-point phonons, permittivity and Born charges with their ground state (16 atoms, 48 k-points, further k-points of its own for the field's response): 61 s on 4 vCPUs (Intel Xeon 6975P-C)."]}}